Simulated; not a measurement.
{"material": "amorphous Ge₀.₈Ta₀.₂O₂.₁ on 4H-SiC", "family": "amorphous insulators on GaN and silicon carbide", "design": {"channel": "4H-SiC", "host": "Ge", "guest": "Ta", "share": 0.2, "nitrogen": 0}, "what": "one cell of amorphous Ge₀.₈Ta₀.₂O₂.₁", "formula": "Ta8Ge32O84", "method": "Quenched from the melt with the learned potential PET-MAD, which also gave the vibrations, and relaxed with its cell in r²SCAN (our DFT code). The gap with vibrations is from one snapshot, so its difference from the gap at rest is noisy. A gap is at Γ. It passes over one filled level for every 20 anions, and up to as many empty ones that are spread over fewer than ten atoms. The optical permittivity is from r²SCAN in VASP.", "check_against_measurements": {"summary": "Barriers for holes were compared with 18 photoemission values from three groups, mostly of simple oxides on GaN. A change of insulator within one group's values was 0.63 eV off, against 1.03 eV for predicting no change, but among the metal oxides alone it was hardly better than predicting no change. Barriers for electrons failed the same check (1.6 eV off, no better than no change), and oxynitrides, the interface's own dipole and the other properties are unchecked.", "properties": {"barrier for holes": {"bar": "missed, with an error in a change of 0.63 eV, where 0.5 was allowed and predicting no change gives 1.03", "least_change_taken_as_resolved": "0.65 eV"}}, "failed": {"barrier for electrons": "an error in a change of 1.63 eV, against a bar of 0.50 and 1.60 for predicting no change"}}, "known_limit": "Against 12 measured cases on GaN and SiC, ten of this method's conduction edges were within about 0.8 eV, as often high as low. MgO's was about 3 eV too low, and that of an oxide of Al and Ti 1.5 eV too high. So a change in the barrier for electrons between insulators was no better than predicting none.", "caveats": ["By our own rule, a cell is partly crystallised if its cations' strongest Bragg peak is over half a perfect crystal's. Glassy ones have 0.15 to 0.4 of it, and some lie between.", "The hybrid's gaps of these glasses can miss those of real films by about 2 eV either way. Silica's is 9.9 eV against a measured 8.9 (Afanas'ev and Stesmans, 2000), and MgO's barriers on GaN are 2.3 eV for holes and 0.1 for electrons, against a measured 1.2 and 2.8 (Supardan and colleagues, 2019)."], "quench_ps": 14.7, "partly_crystallised": false, "density_g_cm3": 4.07, "optical_permittivity_zz": 2.715, "gap_ev": {"r2scan": 4.146, "hse06": 5.326, "dielectric_dependent_pbe0": 7.336, "dielectric_dependent_pbe0_with_vibrations": 6.92}, "cations": {"Ge": {"anions_around": 4.031, "median_bond_angstrom": 1.752}, "Ta": {"anions_around": 5.375, "median_bond_angstrom": 1.929}}, "largest_force_left_ev_angstrom": 0.014, "structure_from_learned_potential": {"lattice_angstrom": [[12.747, 0.0, 0.0], [0.0, 12.747, 0.0], [0.0, 0.0, 12.747]], "sites_fractional": [["Ge", 0.433, 0.4191, 0.8247], ["Ge", 0.2079, 0.5436, 0.5064], ["O", 0.5394, 0.9072, 0.0247], ["Ge", 0.2735, 0.3674, 0.1861], ["O", 0.5086, 0.3744, 0.4058], ["O", 0.5025, 0.1799, 0.7056], ["O", 0.6805, 0.7593, 0.9813], ["Ta", 0.9901, 0.5097, 0.942], ["Ta", 0.5471, 0.7785, 0.9176], ["O", 0.298, 0.6794, 0.0163], ["Ge", 0.1537, 0.9284, 0.4116], ["O", 0.2549, 0.0707, 0.2025], ["Ge", 0.2789, 0.1898, 0.5632], ["O", 0.045, 0.3649, 0.9468], ["O", 0.2868, 0.9526, 0.3885], ["O", 0.2891, 0.4899, 0.1277], ["Ge", 0.7668, 0.7806, 0.0853], ["O", 0.1244, 0.5807, 0.4061], ["O", 0.3889, 0.0053, 0.7855], ["Ta", 0.017, 0.2266, 0.9941], ["O", 0.5193, 0.6262, 0.949], ["O", 0.7584, 0.4788, 0.6602], ["O", 0.5747, 0.6928, 0.7849], ["O", 0.6844, 0.2306, 0.8436], ["O", 0.4806, 0.4435, 0.0738], ["Ta", 0.4365, 0.9844, 0.9237], ["O", 0.0049, 0.6613, 0.256], ["O", 0.655, 0.1999, 0.2699], ["Ge", 0.5469, 0.5896, 0.2329], ["O", 0.1597, 0.1842, 0.0269], ["O", 0.955, 0.4329, 0.2542], ["Ge", 0.0502, 0.6954, 0.384], ["Ge", 0.5956, 0.867, 0.6786], ["O", 0.3415, 0.0571, 0.0068], ["O", 0.8138, 0.0491, 0.8453], ["Ge", 0.4493, 0.0566, 0.6727], ["O", 0.4318, 0.1189, 0.3282], ["O", 0.8796, 0.245, 0.932], ["Ge", 0.614, 0.4261, 0.0814], ["Ge", 0.7107, 0.6108, 0.3993], ["O", 0.4278, 0.9195, 0.2217], ["O", 0.1865, 0.7037, 0.8168], ["O", 0.7229, 0.8308, 0.6483], ["Ge", 0.0045, 0.9979, 0.5931], ["O", 0.7467, 0.1143, 0.0493], ["Ge", 0.2357, 0.612, 0.7305], ["O", 0.5889, 0.3505, 0.607], ["Ta", 0.3894, 0.5623, 0.0443], ["O", 0.4363, 0.5399, 0.2925], ["O", 0.4076, 0.8325, 0.9117], ["O", 0.0983, 0.7909, 0.9992], ["O", 0.5564, 0.9874, 0.624], ["O", 0.2147, 0.2464, 0.674], ["Ge", 0.968, 0.7896, 0.95], ["O", 0.0115, 0.0856, 0.9339], ["Ge", 0.4907, 0.6629, 0.6788], ["O", 0.3003, 0.371, 0.3206], ["O", 0.5509, 0.5785, 0.5916], ["O", 0.9063, 0.9045, 0.5787], ["Ge", 0.5133, 0.2868, 0.5119], ["Ge", 0.2357, 0.3832, 0.6784], ["Ge", 0.1785, 0.6893, 0.9543], ["O", 0.6794, 0.478, 0.9746], ["Ge", 0.5514, 0.2049, 0.8328], ["O", 0.8793, 0.6678, 0.6752], ["Ta", 0.8432, 0.7689, 0.5753], ["Ge", 0.6229, 0.5588, 0.8775], ["O", 0.743, 0.7128, 0.4829], ["O", 0.6813, 0.492, 0.4583], ["O", 0.6465, 0.2951, 0.0719], ["O", 0.34, 0.2631, 0.1229], ["O", 0.1866, 0.4844, 0.7606], ["O", 0.4932, 0.7887, 0.624], ["O", 0.9171, 0.5061, 0.0669], ["O", 0.123, 0.9417, 0.5461], ["O", 0.9258, 0.4859, 0.8066], ["O", 0.3705, 0.3931, 0.7059], ["O", 0.579, 0.1713, 0.475], ["O", 0.5814, 0.8885, 0.8164], ["O", 0.1414, 0.3379, 0.1817], ["O", 0.6442, 0.4958, 0.1966], ["Ge", 0.7755, 0.1596, 0.9193], ["O", 0.373, 0.6178, 0.729], ["O", 0.1795, 0.4184, 0.5567], ["Ta", 0.9016, 0.568, 0.2104], ["Ta", 0.567, 0.9425, 0.1757], ["O", 0.4697, 0.3009, 0.8855], ["O", 0.8813, 0.8433, 0.0436], ["O", 0.1336, 0.802, 0.3646], ["O", 0.9537, 0.7233, 0.4755], ["O", 0.7432, 0.6101, 0.8375], ["O", 0.3589, 0.4933, 0.9112], ["O", 0.9656, 0.2381, 0.1326], ["O", 0.9814, 0.1137, 0.5217], ["O", 0.4784, 0.655, 0.135], ["O", 0.1222, 0.5649, 0.975], ["O", 0.6161, 0.6693, 0.3195], ["O", 0.3765, 0.2792, 0.5276], ["O", 0.1945, 0.6413, 0.6028], ["O", 0.0771, 0.0237, 0.3464], ["Ge", 0.3962, 0.4478, 0.3811], ["Ge", 0.6571, 0.1763, 0.1338], ["O", 0.3414, 0.5285, 0.4783], ["O", 0.5545, 0.0827, 0.1311], ["O", 0.1947, 0.1716, 0.4581], ["O", 0.9588, 0.8756, 0.8434], ["Ge", 0.6423, 0.4757, 0.5887], ["O", 0.8216, 0.5718, 0.3314], ["Ge", 0.0188, 0.3155, 0.2345], ["Ge", 0.9472, 0.0124, 0.8389], ["Ge", 0.8286, 0.5593, 0.7459], ["Ge", 0.273, 0.1469, 0.0889], ["O", 0.8076, 0.6655, 0.1442], ["O", 0.0109, 0.0431, 0.7209], ["O", 0.3448, 0.072, 0.5862], ["O", 0.5535, 0.4784, 0.7885], ["O", 0.6112, 0.9939, 0.3135], ["Ge", 0.3495, 0.0165, 0.2857], ["O", 0.5387, 0.0916, 0.9095], ["O", 0.6896, 0.8568, 0.1702], ["O", 0.946, 0.6597, 0.9164], ["Ge", 0.5696, 0.1204, 0.3476], ["Ge", 0.0664, 0.1419, 0.4179], ["O", 0.012, 0.2458, 0.3511]]}, "structure_after_r2scan": {"lattice_angstrom": [[12.571, 0.239, 0.142], [0.239, 12.685, -0.189], [0.142, -0.189, 13.098]], "sites_fractional": [["Ge", 0.4338, 0.4165, 0.8331], ["Ge", 0.2247, 0.5752, 0.4977], ["O", 0.5378, 0.9105, 0.0222], ["Ge", 0.2708, 0.369, 0.2012], ["O", 0.4867, 0.4125, 0.4673], ["O", 0.4938, 0.1726, 0.714], ["O", 0.6901, 0.7683, 0.971], ["Ta", 0.9965, 0.5164, 0.9391], ["Ta", 0.5491, 0.7799, 0.9194], ["O", 0.3034, 0.6785, 0.0255], ["Ge", 0.1482, 0.9235, 0.4057], ["O", 0.2473, 0.0732, 0.2098], ["Ge", 0.2639, 0.1911, 0.5632], ["O", 0.044, 0.3641, 0.9419], ["O", 0.2831, 0.9474, 0.384], ["O", 0.2972, 0.4847, 0.1367], ["Ge", 0.7701, 0.7868, 0.0766], ["O", 0.1125, 0.5844, 0.4233], ["O", 0.3729, 0.0057, 0.795], ["Ta", 0.0158, 0.231, 0.9927], ["O", 0.5324, 0.6317, 0.9664], ["O", 0.7759, 0.4563, 0.6661], ["O", 0.5589, 0.6831, 0.7956], ["O", 0.683, 0.2147, 0.8434], ["O", 0.499, 0.4428, 0.0556], ["Ta", 0.4272, 0.9836, 0.9258], ["O", 0.0026, 0.6494, 0.2571], ["O", 0.6347, 0.2178, 0.2559], ["Ge", 0.5556, 0.5636, 0.2375], ["O", 0.1571, 0.1923, 0.0398], ["O", 0.9298, 0.4286, 0.2526], ["Ge", 0.0413, 0.6946, 0.3797], ["Ge", 0.582, 0.8661, 0.6792], ["O", 0.334, 0.0563, 0.0158], ["O", 0.8248, 0.0417, 0.8518], ["Ge", 0.4264, 0.0572, 0.6829], ["O", 0.4216, 0.1211, 0.3345], ["O", 0.8719, 0.2399, 0.9457], ["Ge", 0.635, 0.4276, 0.065], ["Ge", 0.7043, 0.5977, 0.4144], ["O", 0.4284, 0.9236, 0.2201], ["O", 0.2102, 0.7141, 0.8205], ["O", 0.7141, 0.8339, 0.6507], ["Ge", 0.9971, 0.9946, 0.5889], ["O", 0.7358, 0.1013, 0.0467], ["Ge", 0.2414, 0.6254, 0.7212], ["O", 0.6014, 0.3358, 0.6138], ["Ta", 0.394, 0.5574, 0.0544], ["O", 0.4786, 0.4585, 0.2713], ["O", 0.4035, 0.8319, 0.9211], ["O", 0.1057, 0.7886, 0.0017], ["O", 0.5301, 0.9805, 0.6248], ["O", 0.1943, 0.2742, 0.655], ["Ge", 0.9766, 0.7956, 0.9511], ["O", 0.0297, 0.0953, 0.9183], ["Ge", 0.4985, 0.6516, 0.68], ["O", 0.2979, 0.3749, 0.332], ["O", 0.5817, 0.5723, 0.6026], ["O", 0.8989, 0.9016, 0.5862], ["Ge", 0.5102, 0.2912, 0.5237], ["Ge", 0.2483, 0.3993, 0.6678], ["Ge", 0.1921, 0.6884, 0.9518], ["O", 0.6993, 0.4768, 0.9601], ["Ge", 0.5475, 0.1962, 0.8355], ["O", 0.8765, 0.6604, 0.6648], ["Ta", 0.8348, 0.7662, 0.5754], ["Ge", 0.6256, 0.5583, 0.8768], ["O", 0.729, 0.7045, 0.4947], ["O", 0.7085, 0.473, 0.467], ["O", 0.665, 0.2937, 0.0602], ["O", 0.3377, 0.2602, 0.1381], ["O", 0.1834, 0.5023, 0.7414], ["O", 0.4906, 0.7766, 0.629], ["O", 0.9313, 0.5124, 0.0669], ["O", 0.1161, 0.934, 0.5369], ["O", 0.9366, 0.4918, 0.8058], ["O", 0.3731, 0.377, 0.7204], ["O", 0.5826, 0.1884, 0.458], ["O", 0.5708, 0.885, 0.8144], ["O", 0.1344, 0.356, 0.1982], ["O", 0.6699, 0.5004, 0.1756], ["Ge", 0.7732, 0.151, 0.9247], ["O", 0.3782, 0.595, 0.705], ["O", 0.2445, 0.4472, 0.5431], ["Ta", 0.892, 0.569, 0.2078], ["Ta", 0.5643, 0.9518, 0.1676], ["O", 0.4693, 0.2983, 0.8922], ["O", 0.8841, 0.853, 0.0409], ["O", 0.1262, 0.7974, 0.3563], ["O", 0.9379, 0.7292, 0.4647], ["O", 0.7394, 0.6118, 0.8221], ["O", 0.3604, 0.5005, 0.9164], ["O", 0.9645, 0.2418, 0.1312], ["O", 0.9722, 0.1108, 0.5201], ["O", 0.4723, 0.6356, 0.1589], ["O", 0.1336, 0.5644, 0.9582], ["O", 0.5904, 0.6337, 0.3469], ["O", 0.3784, 0.2574, 0.5351], ["O", 0.2058, 0.6688, 0.5995], ["O", 0.0712, 0.0212, 0.345], ["Ge", 0.396, 0.4566, 0.3791], ["Ge", 0.6467, 0.1801, 0.1259], ["O", 0.3403, 0.5811, 0.4201], ["O", 0.5398, 0.0928, 0.1252], ["O", 0.1862, 0.169, 0.4575], ["O", 0.9823, 0.8776, 0.8465], ["Ge", 0.6617, 0.456, 0.593], ["O", 0.807, 0.5894, 0.3247], ["Ge", 0.0096, 0.3154, 0.2358], ["Ge", 0.962, 0.014, 0.8346], ["Ge", 0.8349, 0.5536, 0.7404], ["Ge", 0.2679, 0.1484, 0.1011], ["O", 0.811, 0.6737, 0.136], ["O", 0.0135, 0.0402, 0.7133], ["O", 0.3136, 0.0717, 0.6093], ["O", 0.5551, 0.4725, 0.7967], ["O", 0.6149, 0.01, 0.2967], ["Ge", 0.3438, 0.0182, 0.2888], ["O", 0.5318, 0.0856, 0.9099], ["O", 0.6851, 0.8576, 0.164], ["O", 0.9476, 0.6659, 0.9191], ["Ge", 0.5617, 0.1342, 0.337], ["Ge", 0.0566, 0.1406, 0.4171], ["O", 0.0041, 0.2433, 0.3478]]}, "run_times": ["r²SCAN and HSE06 on the channel's crystal in our DFT code (8 atoms): 8 s on 16 vCPUs (Intel Xeon).", "melt, quench and vibrations of the glass with PET-MAD, 6 runs (124 atoms): 3,157 to 3,277 s each on 4 vCPUs (AMD EPYC).", "r²SCAN relaxation of the glass in our DFT code, 6 runs (124 atoms): 224 to 612 s each on 16 vCPUs (AMD EPYC).", "levels of the glass in our DFT code, once with HSE06 and twice with dielectric-dependent PBE0, 6 runs (124 atoms): 519 to 824 s each on 16 vCPUs (AMD EPYC).", "melt and quench of the insulator on the channel with PET-MAD, 10 runs (273 atoms): 649 to 1,565 s each on 16 vCPUs (AMD EPYC, Intel Xeon).", "r²SCAN relaxation of the stack in our DFT code, 10 runs (369 atoms): 189 to 391 s each on 16 vCPUs (AMD EPYC, Intel Xeon)."]}